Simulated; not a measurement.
{"formula": "La2MgCo2", "space_group": "Cmmm", "property": "relaxed structure and formation energy", "method": {"name": "r²SCAN", "program": "dft", "known_error": "On magnetic metals in our tests, it missed measured formation enthalpies by 0.08 eV per atom and volumes by 2% on average. Its competing phases and elements may have used any of our builds. Put on one zero, their energies agreed within 0.13 meV per atom in nine of ten, but about one magnetic run in fifty ended in another state."}, "notes": ["A learned potential took the relaxation's first steps, and DFT finished it. No distortion of lower symmetry was looked for, except any that an order of spins or orbitals brings, so the crystal may be unstable against one.", "The hull is built from a list of measured and predicted phases of these elements, in the same method. Most of those were relaxed by a learned potential and then loosely by DFT, which in a few left the potential's cell as it was.", "In our tests the cohesive energies of 22 transition metals missed by 0.4 eV per atom on average, and a compound carries its elements' errors in proportion.", "The states at the Fermi level are averaged over about 0.1 eV.", "The formation energy is relative to double hcp La, hcp Mg and ferromagnetic fcc Co (lower in r²SCAN than its usual form).", "r²SCAN puts the magnetic metals Cr, Fe and Co too low in energy beside many of their compounds, so one that has been made can seem unstable, most of all where that element is among its competing phases. In our tests, the formation energies of CoSb, Co₂P, Zr₂Co, HfCo₂, FeGe, FeSi and Cr₃Si lay about 0.1 to 0.2 eV per atom above measured ones, but those of Pt's alloys with Cr or Fe (CrPt₃, FePt, FePt₃ and Fe₃Pt) lay about as far below.", "r²SCAN can give a metal moments that are too large, or that the real one lacks, and can choose the wrong order."], "structure": {"cell": {"a": 3.988, "b": 14.844, "c": 4.173}, "sites": [["La", "4i", 0, 0.1384, 0], ["Mg", "2c", 0.5, 0, 0.5], ["Co", "4j", 0, 0.2852, 0.5]], "relaxed_in": "r²SCAN", "before_relaxation": {"source": "a calculated one from the Alexandria database", "space_group": "Cmmm", "cell": {"a": 4.021, "b": 14.477, "c": 4.131}, "sites": [["La", "4i", 0, 0.1386, 0], ["Mg", "2c", 0.5, 0, 0.5], ["Co", "4j", 0, 0.2862, 0.5]]}}, "values": {"formation_energy_eV_per_atom": -0.032, "energy_above_hull_meV_per_atom": 55, "cohesive_energy_eV_per_atom": 3.84, "band_gap_eV": 0.0, "states_at_fermi_level_per_eV_per_atom": 0.56, "unenhanced_sommerfeld_coefficient_mJ_per_K2_per_mol_of_atoms": 1.32, "density_g_per_cm3": 5.65, "volume_Å3_per_atom": 24.7, "magnetic_order": "antiferromagnetic", "kind_of_order_is_decided_in_this_method": true, "net_moment_μB_per_formula_unit": 0.0, "dimensions_of_bonding": 3, "is_polar": false, "nearest_neighbours_Å": {"Co–Co": 2.25, "La–Co": 3.02, "Mg–Co": 3.19}, "neighbours": {"La": "6 Co (2 at 3.02 and 4 at 3.10 Å), 4 Mg at 3.54 Å and 4 La (2 at 3.87 and 2 at 3.99 Å)", "Mg": "2 Co at 3.19 Å (180° apart) and 8 La at 3.54 Å", "Co": "2 Co at 2.25 Å (125° apart), 6 La (2 at 3.02 and 4 at 3.10 Å) and 1 Mg at 3.19 Å"}, "shortest_distances_of_other_pairs_Å": {"Mg–Mg": 3.99}, "lowest_mixture_of_other_formulas": [{"formula": "LaCo", "space_group": "P6_3/mmc", "share_of_atoms": 0.6, "formation_energy_eV_per_atom": -0.07, "structure_is_from": "our own calculations"}, {"formula": "LaMg3", "space_group": "Fm-3m", "share_of_atoms": 0.267, "formation_energy_eV_per_atom": -0.152, "structure_is_from": "the Materials Project"}, {"formula": "LaCo3", "space_group": "R-3m", "share_of_atoms": 0.133, "formation_energy_eV_per_atom": -0.036, "structure_is_from": "Alexandria"}], "energy_above_that_mixture_meV_per_atom": 55}, "notes_on_the_results": {"notes": ["Learned potentials relaxed some other structures of this formula and put them higher, and DFT didn't calculate them. The nearest is in space group P4/mbm, and is estimated to lie about 65 meV per atom higher.", "The relaxed crystal is itself among the listed phases, one from Alexandria."]}, "run_times": {"relaxation_and_ground_state": ["The learned potential PET-OMat, first guess at the structure, which DFT may not use (5 atoms): 9 s on 4 vCPUs (AMD EPYC).", "r²SCAN single point, 19 runs: from 5 s (5 atoms, 280 k-points, light settings) to 35 s (10 atoms, 400 k-points, spin-polarised) on 4 vCPUs, summing to 6.2 min.", "r²SCAN relaxation, 2 runs (spin-polarised, 5 steps): 28 s (5 atoms, 336 k-points) and 49 s (10 atoms, 192 k-points) on 4 vCPUs (Intel Xeon).", "r²SCAN single point (5 atoms, 280 k-points, spin-polarised, light settings): 3.7 min on 4 vCPUs (Intel Xeon Platinum 8488C).", "r²SCAN single point with band energies (10 atoms, 400 k-points, bands at 168 k-points, spin-polarised): 2.4 min on 4 vCPUs (Intel Xeon Platinum 8259CL).", "Together these used 55 vCPU-minutes."]}}